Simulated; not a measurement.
{"formula": "GdHfF7", "space_group": "P2_1", "property": "relaxed structure and formation energy", "method": {"name": "r²SCAN", "program": "dft", "known_error": "On oxides and halides in our tests, it missed measured formation enthalpies by 0.07 eV per atom and volumes by 1% on average. Its competing phases and elements may have used any of our builds. Put on one zero, their energies agreed within 0.13 meV per atom in nine of ten, but about one magnetic run in fifty ended in another state."}, "notes": ["The values with spin–orbit coupling rest on a further run, with no atom moved and the spins started along c. All the others leave it out.", "The hull is built from a list of measured and predicted phases of these elements, in the same method. Most of those were relaxed by a learned potential and then loosely by DFT, which in a few left the potential's cell as it was.", "In our tests the cohesive energies of 22 transition metals missed by 0.4 eV per atom on average, and a compound carries its elements' errors in proportion.", "A label such as F1 counts that element's sites, in the structure's order.", "The formation energy is relative to ferromagnetic hcp Gd, hcp Hf and F₂ molecules.", "Our list of phases has no other structure of this formula, so none was compared.", "The relaxed crystal is itself among the listed phases, one from the Materials Project.", "The gap of a halide in r²SCAN is typically 25 to 35% too narrow, by our tests.", "With spin–orbit coupling a gap in r²SCAN is usually too narrow, so it needn't be nearer the real one than the gap without.", "r²SCAN can choose the wrong magnetic order, or give one to a crystal that really has none."], "caution": "Some of these results are doubtful; see the notes after them.", "structure": {"cell": {"a": 6.111, "b": 5.781, "c": 8.279, "beta": 102.78}, "sites": [["Gd", "2a", 0.155, 0, 0.1873], ["Hf", "2a", 0.3132, 0.991, 0.725], ["F", "2a", 0.0667, 0.2232, 0.7102], ["F", "2a", 0.0498, 0.3068, 0.0231], ["F", "2a", 0.1016, 0.7219, 0.7089], ["F", "2a", 0.2646, 0.9981, 0.4786], ["F", "2a", 0.3598, 0.9864, 0.9717], ["F", "2a", 0.4462, 0.2533, 0.2673], ["F", "2a", 0.4418, 0.7286, 0.2554]], "relaxed_in": "r²SCAN", "before_relaxation": {"source": "a calculated one from the Materials Project", "space_group": "P2_1", "cell": {"a": 6.074, "b": 5.726, "c": 8.241, "beta": 102.26}, "sites": [["Gd", "2a", 0.1577, 0, 0.1875], ["Hf", "2a", 0.3107, 0.9905, 0.7248], ["F", "2a", 0.0487, 0.2035, 0.7118], ["F", "2a", 0.05, 0.3128, 0.0257], ["F", "2a", 0.1188, 0.7051, 0.7145], ["F", "2a", 0.2576, 0.9991, 0.4791], ["F", "2a", 0.3644, 0.9901, 0.9718], ["F", "2a", 0.4346, 0.2709, 0.2718], ["F", "2a", 0.4624, 0.7466, 0.2609]]}}, "values": {"formation_energy_eV_per_atom": -4.208, "energy_above_hull_meV_per_atom": 17, "cohesive_energy_eV_per_atom": 6.05, "band_gap_eV": 6.51, "gap_is_direct": true, "least_direct_gap_eV": 6.51, "density_g_per_cm3": 5.46, "volume_Å3_per_atom": 15.85, "magnetic_order": "antiferromagnetic", "kind_of_order_is_decided_in_this_method": false, "net_moment_μB_per_formula_unit": 0.0, "formation_energy_with_spin_orbit_eV_per_atom": -4.205, "band_gap_with_spin_orbit_eV": 6.23, "dimensions_of_bonding": 3, "is_polar": true, "nearest_neighbours_Å": {"Hf–F": 2.0, "Gd–F": 2.21}, "neighbours": {"Gd": "8 F at 2.21 to 2.40 Å [GdF₈ triangular dodecahedron]", "Hf": "6 F (4 at 2.00 and 2 at 2.01 Å) [HfF₆ octahedron, angles 86 to 95°]", "F1, F3, F4, F5, F6 and F7": "1 Hf at 2.00 to 2.01 Å and 1 Gd at 2.29 to 2.40 Å", "F2": "2 Gd at 2.21 and 2.24 Å (156° apart)"}, "lowest_mixture_of_other_formulas": [{"formula": "HfF4", "space_group": "P4_2/m", "share_of_atoms": 0.556, "formation_energy_eV_per_atom": -4.076, "structure_is_by_analogy": true}, {"formula": "GdF3", "space_group": "Pnma", "share_of_atoms": 0.444, "formation_energy_eV_per_atom": -4.412, "structure_is_by_analogy": true}], "energy_above_that_mixture_meV_per_atom": 17}, "notes_on_the_results": {"notes": ["DFT reaches this structure both by itself and after a learned potential has taken the relaxation's first steps. No distortion of lower symmetry was looked for, except any that an order of spins or orbitals brings, so the crystal may be unstable against one.", "The lowest orders that were compared lie within 1 meV per magnetic atom of each other, so in this method the crystal would order only below about 10 K, if at all, unless other pairs of spins couple more strongly.", "Through its 8 F, Gd shares corners with 2 Gd and 6 Hf. Through its 6 F, Hf shares corners with 6 Gd.", "The HfF₄ in the mixture lies 6 meV per atom below a measured form, which is in space group C2/c (COD 1539700).", "The magnetic order is undecided, since the lowest states are too close to rank with confidence.", "The gap depends on the order: in r²SCAN and on the same k-points, another state, with a net moment of 7.0 μB per formula unit, has a gap that is 0.09 eV narrower.", "The band gap is direct, at the zone-boundary point k = (0.5, 0, −0.5). Here k is in the reciprocal axes of the conventional cell."]}, "run_times": {"relaxation_and_ground_state": ["The learned potential PET-OMat, first guess at the structure, which DFT may not use (18 atoms): 10 s on 4 vCPUs (AMD EPYC).", "r²SCAN single point, 15 runs (spin-polarised): from 11 s (18 atoms, 24 k-points, light settings) to 3.6 min (18 atoms, 150 k-points) on 4 vCPUs, summing to 13 min.", "r²SCAN single point (36 atoms, 12 k-points, spin-polarised, light settings): 7 s on 16 vCPUs (AMD EPYC 9R05).", "r²SCAN relaxation, 2 runs (18 atoms, spin-polarised): 34 s (24 k-points, 6 steps) and 95 s (36 k-points, 7 steps) on 4 vCPUs.", "r²SCAN single point with band energies (18 atoms, 150 k-points, bands at 151 k-points, spin-polarised): 5 s on one H100 GPU.", "r²SCAN single point with band energies (18 atoms, 150 k-points, bands at 22 k-points, spin-polarised): 38 s on 16 vCPUs (AMD EPYC).", "r²SCAN single point with band energies (18 atoms, 24 k-points, bands at 14 k-points, spin-polarised): 18 s on 16 vCPUs (Intel Xeon).", "r²SCAN+SOC single point with band energies (18 atoms, 24 k-points, bands at 14 k-points): 10 min on 4 vCPUs (Intel Xeon Platinum 8488C).", "r²SCAN+SOC single point with band energies (18 atoms, 24 k-points, with a search for the band edges over many further k-points): 43 s on one H100 GPU.", "Together these used 2.0 vCPU-hours and 48 s of an H100."]}}